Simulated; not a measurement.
{"formula": "TaNbRuRh", "space_group": "I-4m2", "property": "orbital make-up of the electronic states", "method": {"name": "r²SCAN, with Löwdin's projections of the states", "program": "our DFT code", "known_error": "In our tests on 61 crystals, our DFT code and VASP agreed within 0.05 eV on a centre and 1 point on a share nine times in ten, but another choice of orbitals often changes a share by 10 to 60% of itself, and typically moves a centre by 0.1 eV, or by 0.3 for an early metal's d and 0.7 for a metal's p."}, "notes": ["Our DFT code projects the states on free atoms' orbitals, made orthogonal by Löwdin's method, and our own script averages over energy, so counts and shares are approximate.", "A shell's centre is the mean energy of the middle 80% of its filled states, over all its element's atoms, and its marks are the means around their 10% and 90% points. Its count includes its share of the bonds, so a formally empty shell has one too.", "Energies are from the Fermi level, and states are counted down to −12 eV, or −17 for Ta 5d and Nb 4d. A shell may have gaps between its marks, so its centre is a mean and needn't be a level. Weight in a distant band can pull a mark far out, and the centre too.", "Densities of states are of both spins, and are converged to about 5%, except beside narrow peaks and in dips. Those at the Fermi level are averaged over about 0.1 eV, so beside a steep edge they take in its tail.", "The rest of the states lies in shells that aren't named, such as most elements' outer s, or in no orbital, as between the atoms. Most metals' empty p shells aren't projected on, so their neighbours' counts and shares take in part of that weight.", "These states are calculated without spin–orbit coupling, which would split Ta 5d."], "values": {"filled_shells": {"Ta 5d": {"electrons_per_atom": 3.8, "centre_eV": -2.78, "lower_mark_eV": -4.9, "upper_mark_eV": -0.3}, "Nb 4d": {"electrons_per_atom": 4.1, "centre_eV": -2.74, "lower_mark_eV": -5.0, "upper_mark_eV": -0.3}, "Ru 4d": {"electrons_per_atom": 7.3, "centre_eV": -2.77, "lower_mark_eV": -4.7, "upper_mark_eV": -1.0}, "Rh 4d": {"electrons_per_atom": 8.2, "centre_eV": -3.21, "lower_mark_eV": -4.8, "upper_mark_eV": -1.1}}, "states_at_the_fermi_level_per_eV_per_atom": 1.03, "mean_states_per_eV_per_atom_in_ranges_from_the_fermi_level": {"−1.5 to 0 eV": 0.86, "−0.3 to 0 eV": 1.13, "0 to 0.3 eV": 0.93, "0 to 1.5 eV": 0.77}, "shares_at_the_fermi_level_percent": {"Nb 4d": 30, "Ta 5d": 28, "Rh 4d": 17, "Ru 4d": 15, "the rest": 10}, "states_at_the_fermi_level_per_eV_per_atom_of_its_element": {"Ta 5d": 1.15, "Nb 4d": 1.26, "Ru 4d": 0.61, "Rh 4d": 0.69}}, "structure": {"cell": {"a": 4.153, "c": 7.291}, "sites": [["Ta", "2a", 0, 0, 0], ["Nb", "2b", 0, 0, 0.5], ["Ru", "2c", 0, 0.5, 0.25], ["Rh", "2d", 0, 0.5, 0.75]], "relaxed_in": "r²SCAN", "starting_structure": "a calculated one from the Alexandria database"}, "ground_state": {"method": "r²SCAN", "program": "our DFT code", "energy_above_hull_meV_per_atom": 99, "magnetic_order": "none"}, "notes_on_the_results": {"notes": ["Within 1.5 eV of the Fermi level the density of states, per eV and atom and averaged over about 0.1 eV, is highest (1.16) at −0.15 eV. Within 1.5 eV of the Fermi level it is lowest (0.63) at +1.10 eV."]}, "run_times": {"this_property": ["Our DFT code, r²SCAN single point with density of states (4 atoms, 10×10×10 k-mesh, 18×18×18 k-mesh for the density of states): 71 s on 4 vCPUs (Intel Xeon)."]}}